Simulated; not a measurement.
{"formula": "Er2MnC4", "space_group": "P-1", "property": "electric field gradients and quadrupole couplings", "method": {"name": "r²SCAN", "program": "our DFT code", "known_error": "In our tests on 74 crystals, none a known magnet or with a U, 83 quadrupole couplings lay typically 10% from the measured ones, but small ones can be far off, and in four salts with nearly degenerate d orbitals Fe's Mössbauer splittings were mostly 1.6 to 3 times too large."}, "notes": ["The gradients are for atoms at rest. Vzz is the tensor's principal value of largest size. A coupling is the size of eQVzz/h, for the isotope's tabulated quadrupole moment Q (Stone, IAEA, INDC(NDS)-0833, 2021). A site's number counts its element's sites in the structure's order.", "The gradients are those of the magnetic state, whose order, uneven filling of the orbitals or slight distortion can give a site a gradient or an asymmetry that the structure's symmetry forbids. Where it makes a site's atoms differ, the largest is given. An NQR line leaves out the hyperfine field of that order, which would split it.", "In our tests on five metals of lanthanides with 4f in the core, each relaxed in both codes, our DFT code's and VASP's gradients at atoms other than the lanthanide and Pt differed by up to a quarter, and small ones and their asymmetries by more.", "Any hyperfine field from the 4f moments of Er is left out.", "The remaining notes are on the crystal's structure and ground state.", "Er is calculated as trivalent, with its 4f electrons held in the core, so their moment and levels are left out. Its PAW file is pslibrary's, regenerated with an added f projector that was set by agreement with VASP.", "r²SCAN can give a metal moments that are too large, or that the real one lacks, and can choose the wrong order."], "caution": "The crystal's structure or ground state is in some doubt; see the notes after the results.", "structure": {"cell": {"a": 5.041, "b": 6.511, "c": 6.533, "alpha": 71.17, "beta": 67.42, "gamma": 67.79}, "sites": [["Er", "2i", 0.1463, 0.2017, 0.0091], ["Er", "2i", 0.3512, 0.4898, 0.2997], ["Mn", "2i", 0.2481, 0.004, 0.5009], ["C", "2i", 0.0559, 0.7416, 0.5957], ["C", "2i", 0.1319, 0.5257, 0.7157], ["C", "2i", 0.3708, 0.7795, 0.9762], ["C", "2i", 0.4125, 0.906, 0.7616]], "relaxed_in": "r²SCAN", "starting_structure": "a calculated one from the Materials Project"}, "values": {"sites": {"Er1": {"Vzz_1e21_V_per_m2": null}, "Er2": {"Vzz_1e21_V_per_m2": null}, "Mn": {"Vzz_1e21_V_per_m2": 8.43, "asymmetry": 0.34, "Vzz_axis": "at 61° to its shortest bond (to C)", "isotope": "55Mn", "quadrupole_coupling_size_MHz": 67.3, "highest_NQR_line_MHz": 19.7}, "C1": {"Vzz_1e21_V_per_m2": -3.52, "asymmetry": 0.05}, "C2": {"Vzz_1e21_V_per_m2": -2.61, "asymmetry": 0.21}, "C3": {"Vzz_1e21_V_per_m2": -2.99, "asymmetry": 0.33}, "C4": {"Vzz_1e21_V_per_m2": -3.48, "asymmetry": 0.13}}}, "ground_state": {"method": "r²SCAN", "program": "our DFT code", "energy_above_hull_meV_per_atom": 20, "magnetic_order_without_4f_moments": "antiferromagnetic"}, "notes_on_the_results": {"notes": ["In 10²¹ V/m², Vzz comes out as −6.74 (asymmetry 0.23) at Er1 and −8.28 (asymmetry 0.12) at Er2. That isn't given as a value, since the 4f electrons are frozen as a round shell, which leaves out their own gradient.", "By Löwdin's projections, Mn's d orbitals hold 5.71 electrons, and dxy + dx²−y² − (dxz + dyz)/2 − dz² is +0.07, with z along the axis of Vzz. These counts move charge from anions to cations, so they compare only between sites with like neighbours, and to about 0.03 electron. A positive imbalance makes Vzz more positive, but uneven p orbitals, which aren't counted, often outweigh it.", "At C1, C2, C3 and C4, a coarser mesh of k-points may change the gradient by up to a quarter, or by 0.04 × 10²¹ V/m² where it is small.", "The remaining notes are on the crystal's structure and ground state.", "The crystal's relaxation began in space group Ibam with 14 atoms in the primitive cell, and didn't keep that symmetry.", "Against the structure on which the magnetic orders were first compared, the lowest one's relaxation strains the crystal by up to 1.5% and shifts atoms by up to 0.13 Å."]}, "run_times": {"this_property": ["Our DFT code, r²SCAN single point with electric field gradients, 2 runs (28 atoms, spin-polarised): 2.2 min (196 k-points) and 3.3 min (320 k-points) on 16 vCPUs (AMD EPYC).", "Our DFT code, r²SCAN single point (28 atoms, 288 k-points, spin-polarised): 4.1 min on 16 vCPUs (AMD EPYC).", "Together these used 2.6 vCPU-hours."]}}